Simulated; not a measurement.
{"step": "CH2OH* → CH2* + OH*", "face": "CoSi(100)", "about": "Part of a network of reactions for the thermal atomic layer deposition of CoSi on itself. The slab was cut from the crystal at rev-vdW-DF2's lattice (a = 4.419 Å), and is 7.5 Å thick, with its lowest 50% of atoms held and Co and Si outermost. In rev-vdW-DF2 it had the lowest surface energy, by only 1 to 3%, of 29 endings of 6 low-index faces that aren't polar, each in its smallest cell, at chemical potentials midway between those of the film's equilibria with its two neighbouring solids. In rev-vdW-DF2's tests of this slab with Cl, CO and an adatom, a finer k-mesh than the energies' moved an energy of adsorption by up to 0.008 eV (0.5%), a wider cell (where the site was the same) by 0.005 eV (0.3%), and more held layers by 0.01 eV (0.7%), where the percentages are of those energies' mean size. The clean slab has no moment in rev-vdW-DF2, but r²SCAN+rVV10 has a magnetic state that is 20 meV an atom lower, which isn't used.", "method": "Plane-wave PAW DFT in our DFT code. rev-vdW-DF2 made the structures and vibrations, from starts that learned potentials proposed, and r²SCAN+rVV10, optB88-vdW and RPBE are single points on those structures. optB88-vdW is close kin to rev-vdW-DF2, so their agreement shows little, and RPBE has no dispersion, so it binds large fragments too weakly. A star marks what is adsorbed. Each fragment is alone in its cell on a clean face, where a film that grows is crowded and rough. Energies are electronic, with no zero-point energy unless they say so. The slab is Co48Si48, with its lowest 48 atoms held, in a cell of 1.17 nm² by 22.5 Å, with a dipole correction. Its k-mesh is 2×2 shifted for structures and 3×3 for energies, which are extrapolated from a Gaussian smearing of 0.2 eV. Each energy had a search for lower electronic states. rev-vdW-DF2's also tested for a magnet, and the other methods have spin only where it found one. Wavenumbers are with the slab held still, so by the reduced mass the stretch of a bond to one of its atoms is too low, by up to about half where that atom is much the lighter. Reactants and products are each at their lowest found, and apart, from runs that aren't among those timed here. Atoms count as bonded within 1.22 times the sum of their covalent radii plus 0.1 Å, and hollows of different stacking aren't told apart.", "search": "The learned potential PET-MAD began 18 scans and 40 guesses with the bonds half made, and refined the lowest, which it also tried at 24 other places. Another learned potential climbed from 32 copies of the lowest tops. DFT tried 2 of the lowest paths, and a lower one may exist. Moves between sites and conformers are taken to be faster than the step. One calculator jumped between all these structures, which is the likely cause of any warning on its trajectory's energy.", "known_errors": ["Against 15 barriers of small molecules on Ru, Rh, Ir and NiAl, derived from measurements (three are those of functionals that match molecular beams, one of them RPBE), the mean absolute error was 0.41 eV (46% of the mean size) in rev-vdW-DF2, 0.50 (55%) in r²SCAN+rVV10, 0.35 (39%) in optB88-vdW and 0.16 (18%) in RPBE. On average rev-vdW-DF2 put the 7 from the gas 0.56 eV (77%) too low, the 5 splittings on the surface 0.29 eV (31%) too low and the 3 recombinations 0.28 eV (22%) too high. In rev-vdW-DF2, 29 differences between them of over 0.2 eV (0.87 on average) were 58% off, and 86% had the right sign. So rev-vdW-DF2 missed our pass mark (0.2 eV and 25%, with differences under 50% off and 85% right in sign). RPBE met it. Trends between faces are barely tested. No measured case had a halogen, a precursor or a large ligand, or was on Mo or a silicide.", "A random 162 steps were searched again on PET-MAD alone, about three times as hard and from another seed. In rev-vdW-DF2 its top was over 0.1 eV lower (about 14% of a typical barrier) in 24, and that much higher in 11. Only 10 of the lower ones were converged saddles that lead to the products, and those were at most 0.5 eV lower.", "As a test of the program alone, VASP made r²SCAN+rVV10 single points on the same structures for 1099 steps of smaller fragments without spin. Its barriers differed from our DFT code's by a mean 0.004 eV (0.6% of their mean size), and by at most 0.03."], "outcome": "The top is a saddle that was converged on DFT's forces, with a negative curvature along its mode. DFT relaxations from its two sides gave the structures before and after it. Those could stop at 0.05 eV/Å, so either may be a shelf and no true minimum.", "top_above_the_reactants_eV": {"rev-vdW-DF2": 0.15, "r²SCAN+rVV10": 0.2, "optB88-vdW": 0.15, "RPBE": 0.18, "range": "0.05 eV, 29% of their mean size (0.05 eV without RPBE)"}, "reaction_energy_eV": {"rev-vdW-DF2": -0.96, "r²SCAN+rVV10": -1.0, "optB88-vdW": -0.98, "RPBE": -0.97, "range": "0.04 eV, 4% of their mean size (0.04 eV without RPBE)", "signs": "agree"}, "rates": {"about": "By transition-state theory, at kT/h over the highest in free energy of the top and the two sides, with no tunnelling, diffusion or count of equivalent paths. Where two fragments meet, a constant is per site, and is to be multiplied by both coverages. The adsorbate's atoms vibrate harmonically on a rigid slab, with imaginary modes and those under 50 cm⁻¹ raised to that, which understates the entropy of what is loosely bound.", "°C": [200, 300, 400], "forward": {"rev-vdW-DF2_zero_point_change_to_the_top_eV": -0.09, "rev-vdW-DF2_prefactor_over_the_top_at_300_°C_per_s": "9.6e+12", "log10_rate_constant_per_s": {"rev-vdW-DF2": [12.2, 12.4, 12.6], "r²SCAN+rVV10": [11.7, 12.0, 12.2], "optB88-vdW": [12.3, 12.5, 12.6], "RPBE": [11.9, 12.2, 12.3], "range": [0.6, 0.5, 0.4], "range_without_RPBE": [0.6, 0.5, 0.4]}}, "backward": {"rev-vdW-DF2_zero_point_change_to_the_top_eV": 0.0, "rev-vdW-DF2_prefactor_over_the_top_at_300_°C_per_s": "1.0e+13", "log10_rate_constant_per_s": {"rev-vdW-DF2": [1.1, 3.2, 4.7], "r²SCAN+rVV10": [0.2, 2.4, 4.0], "optB88-vdW": [1.0, 3.1, 4.6], "RPBE": [0.7, 2.9, 4.4], "range": [0.9, 0.8, 0.7], "range_without_RPBE": [0.9, 0.8, 0.7]}}}, "in_rev-vdW-DF2": {"apart": {"CH2OH*": "C to 1 Si; O to 1 Co", "CH2*": "C to 1 Co and 1 Si", "OH*": "O to 1 Co and 1 Si"}, "along_the_path": {"before": {"eV_against_the_top_on_the_structures_mesh": -0.11, "parting_C1–O4_Å": 1.56, "bonded": "C to 1 Co; O to 1 Si"}, "top": {"eV_against_the_top_on_the_structures_mesh": 0.0, "parting_C1–O4_Å": 1.9, "bonded": "C to 1 Co; O to 1 Si"}, "after": {"eV_against_the_top_on_the_structures_mesh": -0.34, "parting_C1–O4_Å": 2.91, "bonded": "C to 1 Co; O to 1 Co and 1 Si"}}, "at_the_top": {"bonds_to_the_slab_Å": {"C1–Co(s)": [1.86], "O4–Si(s)": [1.79]}, "own_bonds_Å": {"C1–H2": 1.1, "C1–H3": 1.1, "O4–H5": 0.98}, "bader_charge_e": -0.65, "bader_charges_e": {"C1": -0.1, "H2": 0.06, "H3": 0.04, "O4": -1.21, "H5": 0.56}, "work_function_eV": {"clean": 4.79, "with_it": 4.43}, "d_band_centre_of_the_bonded_atoms_when_clean_eV": -1.05, "largest_move_of_a_slab_atom_Å": 0.16, "wavenumbers_cm-1": "289i 107 132 208 472 539 610 651 819 911 1067 1339 2967 3050 3572", "structure_Å": "C1 0.00 0.00 1.84; H2 0.39 0.87 2.39; H3 -0.23 -0.84 2.52; O4 -1.77 0.68 1.86; H5 -2.38 -0.04 2.14; Co(s) 0.46 -0.25 0.06; Si(s) -1.69 0.83 0.08"}}, "notes_on_the_results": {"doubts": ["OH* has a moment, but r²SCAN+rVV10 would make the whole slab a magnet. So that method ran without spin, and its energy includes rev-vdW-DF2's change with spin, of -0.00 eV."]}, "run_times": ["a search for a fragment's poses with the learned potential PET-MAD (101 atoms): 299 s on 16 vCPUs (AMD EPYC).", "a search for a step's saddles with the learned potential PET-MAD (101 atoms): 931 s on 16 vCPUs (AMD EPYC).", "rev-vdW-DF2 search for a saddle and its ends in our DFT code, with the learned potential PET-MAD choosing the steps (101 atoms): 644 s on 16 vCPUs (AMD EPYC).", "rev-vdW-DF2 relaxation of a slab in our DFT code (96 atoms): 26 s on 16 vCPUs (AMD EPYC).", "rev-vdW-DF2 single point on a slab in our DFT code, with a search for lower electronic states, 3 runs (96 to 101 atoms): 20 to 710 s each on 16 vCPUs (AMD EPYC).", "r²SCAN+rVV10 single point on a slab in our DFT code, with a search for lower electronic states, 2 runs (96 to 101 atoms): 140 to 220 s each on 16 vCPUs (AMD EPYC).", "optB88-vdW single point on a slab in our DFT code, with a search for lower electronic states, 2 runs (96 to 101 atoms): 38 to 67 s each on 16 vCPUs (AMD EPYC).", "RPBE single point on a slab in our DFT code, with a search for lower electronic states, 2 runs (96 to 101 atoms): 33 to 63 s each on 16 vCPUs (AMD EPYC).", "searches for saddles and their ends with a learned potential, and not DFT (101 atoms): 6 s on one shared H100.", "rev-vdW-DF2 force constants of an adsorbate by finite differences in our DFT code (101 atoms): 645 s on 16 vCPUs (AMD EPYC)."]}